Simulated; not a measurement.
{"series": "The size of Sb on a site of Ti in metals", "what_changes": "the host", "about": "These values are gathered from the members' own records, and the series may have further members that aren't given here. A pair of members is compared in the methods that have both. The methods disagree on it if two put it in opposite orders, each by more than any stated margin, and it's otherwise too close to tell if one is within that margin. Signs are counted likewise. A percentage is null where the mean size is within the margin. Agreement between methods doesn't show that they're right.", "quantities": [{"quantity": "the relaxation volume, in Å³", "methods_and_checks": ["Plane-wave PAW DFT, from supercells' stresses, with each method on its own lattice. On about 4×4×4 k-points the main method (PBEsol, or RPBE in Fe, Co and Ni) missed 63 measured volumes of solutes and vacancies in elemental metals by just over 25% of their mean size on average, with every clear sign right, which narrowly fails a mark that was set beforehand. It was worst in iron and for both vacancies that were checked, whose contractions came out about twice the measured ones. No compound was checked. The series' departures from straight lines depend on the k-mesh, and are unsure."], "members": [{"member": "C54 TiSi2", "PBEsol": 11.9, "r²SCAN": 12.7, "RPBE": 14.2}, {"member": "rock-salt TiC", "PBEsol": 6.0, "r²SCAN": 5.7, "RPBE": 6.3}, {"member": "rock-salt TiN", "PBEsol": 8.5, "r²SCAN": 8.1, "RPBE": 9.6}], "agreement": {"margin": 0.7, "all methods": {"on_each_member's_sign": {"agree": 3, "disagree": 0}, "on_each_pair's_order": {"agree": 3, "disagree": 0}}, "r²SCAN against PBEsol": {"on_each_member's_sign": {"agree": 3, "disagree": 0}, "on_each_pair's_order": {"agree": 3, "disagree": 0}, "mean_difference": 0.0333, "mean_absolute_difference_as_percent_of_the_mean_size": 5.7, "mean_absolute_difference_in_changes_between_members_as_percent_of_their_mean_size": 20.3}, "RPBE against PBEsol": {"on_each_member's_sign": {"agree": 3, "disagree": 0}, "on_each_pair's_order": {"agree": 3, "disagree": 0}, "mean_difference": 1.23, "mean_absolute_difference_as_percent_of_the_mean_size": 14.0, "mean_absolute_difference_in_changes_between_members_as_percent_of_their_mean_size": 33.9}}}]}